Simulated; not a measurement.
{"formula": "HgMn4PaS8", "space_group": "R3m", "property": "magnetic ground state among collinear orders", "method": {"name": "r²SCAN", "program": "dft", "known_error": "On metals of V to Ni other than oxides and halides in our tests, it told rightly whether a magnet has a net moment or is an antiferromagnet in 82 of 96, made strong magnets' net moments 14% too large on average, and gave moments to 13 of 22 that have no magnetic order. Its competing phases and elements may have used any of our builds. Put on one zero, their energies agreed within 0.13 meV per atom in nine of ten, but about one magnetic run in fifty ended in another state."}, "notes": ["The moments are spins alone, and a site's is that within a sphere whose radius is about 0.4 of its atom's shortest bond.", "A label such as Mn1 counts that element's sites, in the structure's order.", "The values with spin–orbit coupling rest on a further run, with no atom moved and the spins started along c. All the others leave it out.", "The polarisation is averaged over about 0.1 eV.", "Few compounds of Pa have been made, so a missing competing phase is likelier than usual.", "Without a U, r²SCAN can turn an insulating sulfide or selenide with moments into a metal, as r²SCAN did GaV₄S₈ in our tests, though most such metals had no gap in HSE06 either.", "r²SCAN can give a metal moments that are too large, or that the real one lacks, and can choose the wrong order."], "caution": "Some of these results are doubtful; see the notes after them.", "values": {"magnetic_order": "ferrimagnetic", "kind_of_order_is_decided_in_this_method": true, "net_moment_μB_per_formula_unit": 9.0, "magnetisation_T": 0.35, "site_moments_μB": {"Mn1": -4.13, "Mn2": 4.12, "Pa": 0.09, "S1": -0.04, "S2": -0.03}, "spin_polarisation_at_fermi_level_percent": 100, "whole_band_gap_of_the_insulating_spin_eV": 1.14, "with_spin_orbit": {"sizes_of_spin_moments_μB": {"Mn": 4.12}, "net_spin_moment_μB_per_formula_unit": 8.99}, "without_it_on_the_same_k_points": {"sizes_of_spin_moments_μB": {"Mn": 4.12}, "net_spin_moment_μB_per_formula_unit": 9.0}, "list_of_orders": [{"order": "the ground state's order (spins opposed in none of the Mn2–Mn2 pairs at 3.70 Å, all of the Mn1–Mn2 pairs at 4.30 Å and all at 4.51 Å)", "energy_meV_per_magnetic_atom": -47}, {"order": "spins opposed in none of the Mn2–Mn2 pairs at 3.70 Å, none of the Mn1–Mn2 pairs at 4.30 Å and all at 4.51 Å", "energy_meV_per_magnetic_atom": -46}, {"order": "spins opposed in 2/3 of the Mn2–Mn2 pairs at 3.70 Å, 2/3 of the Mn1–Mn2 pairs at 4.30 Å and 2/3 at 4.51 Å", "energy_meV_per_magnetic_atom": -23}, {"order": "parallel spins", "energy_meV_per_magnetic_atom": 0}]}, "structure": {"cell": {"a": 7.447, "c": 18.749}, "sites": [["Hg", "3a", 0, 0, 0], ["Mn", "3a", 0, 0, 0.2747], ["Mn", "9b", 0.1635, 0.8365, 0.4739], ["Pa", "3a", 0, 0, 0.6415], ["S", "3a", 0, 0, 0.4039], ["S", "3a", 0, 0, 0.87], ["S", "9b", 0.1584, 0.8416, 0.7319], ["S", "9b", 0.1706, 0.8294, 0.2209]], "relaxed_in": "r²SCAN", "starting_structure": "a calculated one from the Alexandria database"}, "ground_state": {"method": "r²SCAN", "program": "dft", "energy_above_hull_meV_per_atom": 33}, "notes_on_the_results": {"notes": ["By their coarse meshes of k-points, the list's energies can be several meV off.", "Spins are parallel out to 3.79 Å, and opposed in all of the Mn1–Mn2 pairs at 4.29 Å and in all at 4.49 Å.", "This is the lowest state found from nine collinear starts. The list's distances and energies, per Mn, are from rougher runs with fewer k-points, on the structure relaxed from parallel spins. With the two compared states relaxed and with the full k-points, this state lies 53 meV per Mn below parallel spins. The list leaves out further states, from −21 up.", "It is a half-metal, with its gap in the minority spin."]}}